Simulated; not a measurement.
{"formula": "Gd3SbO7", "space_group": "Cmcm", "property": "relaxed structure and formation energy", "method": {"name": "r²SCAN", "program": "dft", "known_error": "On oxides and halides in our tests, it missed measured formation enthalpies by 0.07 eV per atom and volumes by 1% on average. Its competing phases and elements may have used any of our builds. Put on one zero, their energies agreed within 0.13 meV per atom in nine of ten, but about one magnetic run in fifty ended in another state."}, "notes": ["A learned potential took the relaxation's first steps, and DFT finished it. No distortion of lower symmetry was looked for, except any that an order of spins or orbitals brings, so the crystal may be unstable against one.", "The values with spin–orbit coupling rest on a further run, with no atom moved and the spins started along c. All the others leave it out.", "The hull is built from a list of measured and predicted phases of these elements, in the same method. Most of those were relaxed by a learned potential and then loosely by DFT, which in a few left the potential's cell as it was.", "A label such as Gd1 counts that element's sites, in the structure's order.", "The formation energy is relative to ferromagnetic hcp Gd, rhombohedral Sb and O₂ molecules.", "The gap in r²SCAN is typically 20 to 30% too narrow, by our tests.", "r²SCAN can choose the wrong magnetic order, or give one to a crystal that really has none."], "caution": "Some of these results are doubtful; see the notes after them.", "structure": {"cell": {"a": 7.505, "b": 10.64, "c": 7.556}, "sites": [["Gd", "4a", 0, 0, 0], ["Gd", "8g", 0.2343, 0.2659, 0.25], ["Sb", "4b", 0, 0.5, 0], ["O", "4c", 0, 0.1364, 0.25], ["O", "4c", 0, 0.4351, 0.25], ["O", "4c", 0, 0.8706, 0.25], ["O", "16h", 0.1939, 0.3765, 0.5296]], "relaxed_in": "r²SCAN", "before_relaxation": {"source": "a calculated one from the Materials Project", "space_group": "Cmcm", "cell": {"a": 7.506, "b": 10.644, "c": 7.555}, "sites": [["Gd", "4a", 0, 0, 0], ["Gd", "8g", 0.2344, 0.266, 0.25], ["Sb", "4b", 0, 0.5, 0], ["O", "4c", 0, 0.1364, 0.25], ["O", "4c", 0, 0.4351, 0.25], ["O", "4c", 0, 0.8707, 0.25], ["O", "16h", 0.194, 0.3765, 0.5296]]}}, "values": {"formation_energy_eV_per_atom": -3.157, "energy_above_hull_meV_per_atom": 0, "cohesive_energy_eV_per_atom": 6.29, "band_gap_eV": 3.58, "gap_is_direct": false, "least_direct_gap_eV": 3.85, "density_g_per_cm3": 7.77, "volume_Å3_per_atom": 13.71, "magnetic_order": "antiferromagnetic", "kind_of_order_is_decided_in_this_method": false, "net_moment_μB_per_formula_unit": 0.0, "formation_energy_with_spin_orbit_eV_per_atom": -3.153, "band_gap_with_spin_orbit_eV": 3.57, "dimensions_of_bonding": 3, "is_polar": false, "nearest_neighbours_Å": {"Sb–O": 1.97, "Gd–O": 2.23}, "neighbours": {"Gd1": "8 O (2 at 2.34, 2 at 2.38 and 4 at 2.66 Å) [distorted GdO₈ cube]", "Gd2": "7 O at 2.23 to 2.52 Å", "Sb": "6 O (4 at 1.97 and 2 at 2.01 Å) [SbO₆ octahedron, angles 83 to 97°]", "O1 and O3": "4 Gd at 2.23 to 2.38 Å", "O2": "2 Sb at 2.01 Å (140° apart) and 2 Gd at 2.52 Å", "O4": "1 Sb at 1.97 Å and 3 Gd (1 at 2.32, 1 at 2.44 and 1 at 2.66 Å)"}, "shortest_distances_of_other_pairs_Å": {"Gd–Gd": 3.52, "Gd–Sb": 3.59, "Sb–Sb": 3.78}, "lowest_mixture_of_other_formulas": [{"formula": "GdSbO4", "space_group": "P2_1/c", "share_of_atoms": 0.545, "formation_energy_eV_per_atom": -2.573, "structure_is_by_analogy": true}, {"formula": "Gd2O3", "space_group": "Ia-3", "share_of_atoms": 0.455, "formation_energy_eV_per_atom": -3.722, "structure_is_from": "the Materials Project"}], "energy_above_that_mixture_meV_per_atom": -62}, "notes_on_the_results": {"notes": ["Through its 8 O, Gd1 shares edges with 10 Gd and 2 Sb. Through its 7 O, Gd2 shares edges with 7 Gd and 2 Sb, and corners with 1 Gd and 2 Sb. Through its 6 O, Sb shares edges with 6 Gd, and corners with 4 Gd and 2 Sb (Sb–O–Sb 140°).", "Another structure of this formula, one from the Materials Project in space group P-1, lies 6 meV per atom above the crystal.", "The relaxed crystal is itself among the listed phases, one from the Materials Project, and the Materials Project or the COD lists a sample in its space group.", "The magnetic order is undecided, since the lowest states are too close to rank with confidence.", "The band gap is indirect, from the zone-boundary point k = (0, 1, 0) to Γ. The least direct gap lies at Γ. Here k is in the reciprocal axes of the conventional cell."]}, "run_times": {"relaxation_and_ground_state": ["r²SCAN single point, 16 runs (22 atoms, spin-polarised): from 14 s (36 k-points) to 3.4 min (128 k-points) on 4 vCPUs, summing to 12 min.", "r²SCAN single point, 7 runs (spin-polarised, light settings): from 10 s (22 atoms, 36 k-points) to 24 s (44 atoms, 24 k-points) on 16 vCPUs (AMD EPYC), summing to 1.8 min.", "r²SCAN relaxation (22 atoms, 36 k-points, spin-polarised, 5 steps): 37 s on 4 vCPUs (Intel Xeon 6975P-C).", "r²SCAN single point with band energies (22 atoms, 128 k-points, bands at 74 k-points, spin-polarised): 2.6 min on 4 vCPUs (Intel Xeon 6975P-C).", "r²SCAN single point with band energies, 3 runs (22 atoms, spin-polarised): from 16 s (3×3×3 k-mesh, bands at 12 k-points) to 98 s (128 k-points, bands at 10 k-points) on 16 vCPUs, summing to 2.4 min.", "r²SCAN+SOC single point with band energies (22 atoms, 3×3×3 k-mesh, bands at 12 k-points): 2.1 min on 16 vCPUs (AMD EPYC).", "Together these used 2.7 vCPU-hours."]}}